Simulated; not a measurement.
{"formula": "PuOs2", "space_group": "Fd-3m", "property": "plasma frequency and Fermi velocity", "method": {"name": "r²SCAN", "program": "Our DFT code and BoltzTraP2 26.3.1", "known_error": "In our tests on 28 metals, its plasma frequencies missed the measured ones by 13% in the median and were mostly too high, most of all in the magnets Fe and FeSn, at 1.7 and 2.6 times the measured."}, "notes": ["BoltzTraP2 interpolated the bands from 165 irreducible k-points. The sums over the Fermi surface are at 300 K, without spin–orbit coupling. The plasma frequency is Drude's, unscreened. All electrons are taken to have one mean free path λ, which isn't calculated. Correlations that make electrons heavier are left out.", "In reality an actinide's 5f bands are much changed by spin–orbit coupling and by correlation, which are left out, so these figures are only a rough guide wherever those bands reach the Fermi level.", "These are the figures of the magnetic order that is given, and can change much with that order.", "The remaining notes are on the crystal's structure and ground state.", "A real form can lie above another if it is made at high pressure or temperature. DFT can also misrank two forms, as r²SCAN puts rutile above anatase, and hcp Co above bcc.", "A partly filled 5f shell has several states in r²SCAN, and a calculation can end in one that is up to 0.1 eV per atom above the lowest, with another gap and another ranking of the magnetic orders. In our tests, r²SCAN's volumes for metals with moments on plutonium ran from 6% too small to 10% too large.", "The ground state's moments on plutonium are the spins alone, without the orbital moments that spin–orbit coupling brings. The real moments on plutonium, and their order, may be quite different, and in many such metals they vanish.", "DFT can miss strong correlation in the 5f bands of plutonium, so the real states at the Fermi level may be quite different.", "r²SCAN can give a metal moments that are too large, or that the real one lacks, and can choose the wrong order."], "caution": "The crystal's structure or ground state is in some doubt; see the notes after the results.", "structure": {"origin_choice": 2, "cell": {"a": 7.564}, "sites": [["Pu", "8a", 0.125, 0.125, 0.125], ["Os", "16d", 0.5, 0.5, 0.5]], "relaxed_in": "r²SCAN", "starting_structure": "a measured one from the Crystallography Open Database"}, "values": {"plasma_frequency_eV": 2.87, "rms_fermi_velocity_1e5_m_per_s": 1.7, "resistivity_times_mean_free_path_1e-16_ohm_m2": 12.4, "spin_polarisation_of_current_percent": -3}, "ground_state": {"method": "r²SCAN", "program": "our DFT code", "energy_above_hull_meV_per_atom": 44, "magnetic_order": "ferrimagnetic"}, "repeats": [{"of": "a sum over the Fermi surface", "report": ["Fermi surface at 300 K, on the structure that our DFT code relaxed, by BoltzTraP2 on VASP's bands in r²SCAN without spin–orbit coupling.", "The plasma frequency is 2.88 eV in all directions. The root-mean-square velocity is 1.75 × 10⁵ m/s.", "With one mean free path for all electrons, the resistivity times that path is 12.4 × 10⁻¹⁶ Ω m² in all directions.", "The mean plasma frequency is 2.04 eV for the majority spin and 2.03 eV for the minority spin, which add in squares. In this sum the two have 1.33 and 0.53 states per eV and atom, with root-mean-square velocities of 1.47 and 2.33 × 10⁵ m/s. With one relaxation time, the current's spin polarisation is 0%.", "Each run chooses its own uniform k-mesh, which here has 39,304 points, so part of any difference from another run may be the mesh's.", "In reality an actinide's 5f bands are much changed by spin–orbit coupling and by correlation, which are left out, so these figures are only a rough guide wherever those bands reach the Fermi level."], "run_times": {"this_calculation": ["BoltzTraP2, band interpolation and Boltzmann transport, 5 runs (6 atoms): from 6 s (18 bands, 35 irreducible k-points) to 35 s (19 bands, 1,059 irreducible k-points) on 4 vCPUs (AMD EPYC), summing to 77 s."]}}], "notes_on_the_results": {"notes": ["The mean plasma frequency is 2.00 eV for the majority spin and 2.05 eV for the minority spin, which add in squares. In these sums the two spins have 1.51 and 0.45 states per eV and atom, with root-mean-square velocities of 1.35 and 2.54 × 10⁵ m/s. With one relaxation time, the current's spin polarisation is 3%, in favour of the minority spin.", "The remaining notes are on the crystal's structure and ground state.", "The crystal lies 44 meV per atom above another structure of this formula, in space group P6_3/mmc.", "Spin–orbit coupling takes the ground state's density of states at the Fermi level from 1.88 to 1.48 per eV per atom. So large a change may come from a sharp peak, and is then unreliable."]}, "run_times": {"this_property": ["Our DFT code, r²SCAN single point with band energies, 2 runs (6 atoms, 9×9×9 k-mesh, spin-polarised): 29 s (bands at 35 k-points) and 34 s (bands at 72 k-points) on 4 vCPUs (AMD EPYC).", "Our DFT code, r²SCAN single point with band energies, 3 runs (6 atoms, 9×9×9 k-mesh, spin-polarised): from 12 s (bands at 165 k-points) to 20 s (bands at 320 k-points) on 16 vCPUs (AMD EPYC), summing to 51 s.", "BoltzTraP2, band interpolation and Boltzmann transport, 3 runs (6 atoms): from 6 s (18 bands, 35 irreducible k-points) to 11 s (19 bands, 165 irreducible k-points) on 4 vCPUs (AMD EPYC), summing to 25 s.", "Together these used 19 vCPU-minutes."]}}